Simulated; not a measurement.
{"formula": "CdSiP2", "space_group": "I-42d", "property": "the phonon spectrum, its stability, and the vibrational entropy and zero-point energy", "method": {"name": "harmonic phonons, starting from the crystal as relaxed in r²SCAN", "program": "dft", "settings": {"functional": "PBEsol"}, "run_in": "PBEsol", "as_run": ["The crystal was first relaxed again in that method, from 21.24 to 20.90 Å³ per atom.", "The LO–TO splitting is from Born charges and ε∞ found by perturbation theory with PBEsol."], "by_quantity": ["standard entropy: PBEsol, harmonic, at 298 K, on the crystal relaxed again in that", "heat capacity: PBEsol, harmonic, at constant volume, at 298 K, on the crystal relaxed again in that", "highest phonon at Γ without LO–TO splitting: PBEsol, harmonic, on the crystal relaxed again in that"], "in_general": "Force constants come from frozen waves, after relaxing the crystal again if the functional is another, and the LO–TO splitting from Born charges. Anharmonicity is left out, so a structure that heat keeps stable can have imaginary modes. Soft modes depend strongly on the cell, and therefore on the functional. Nine in ten simple crystals' entropies lie within 6% of measured ones (76 tests; CRC Handbook; Robie and Hemingway, 1995). The DFT code gives the forces and Born charges. Our own scripts find the force constants and frequencies at the calculated wavevectors. phonopy interpolates between them, and the scripts sum over its modes."}, "notes": ["Harmonic phonons with PBEsol, by frozen waves at 4 distinct wavevectors, interpolated by phonopy from a superlattice that is at least 11 Å across. The crystal was first relaxed again in that method, from 21.24 to 20.90 Å³ per atom. The LO–TO splitting is from Born charges and ε∞ found by perturbation theory with PBEsol.", "Dispersion: every mode's frequency in cm⁻¹ along three lines from Γ, in the reciprocal axes of the conventional cell, up to the wave that doubles the primitive cell. A point with * is interpolated. At ζ = 0 the modes have the field of a long wave along that line."], "structure": {"cell": {"a": 5.696, "c": 10.476}, "sites": [["Cd", "4a", 0, 0, 0], ["Si", "4b", 0, 0, 0.5], ["P", "8d", 0.2963, 0.25, 0.125]], "relaxed_in": "r²SCAN", "starting_structure": "a calculated one from the Open Quantum Materials Database"}, "values": {"has_no_imaginary_phonon_by_PBEsol": true, "lowest_optical_phonon_at_Γ_(negative_if_imaginary)_by_PBEsol_in_cm⁻¹": 64, "highest_phonon_at_Γ_without_the_LO_shift_by_PBEsol_in_cm⁻¹": 476, "lowest_phonon_among_the_waves_that_double_the_cell_(negative_if_imaginary)_by_PBEsol_in_cm⁻¹": 55, "most_imaginary_phonon_(negative_or_0_if_there_is_none)_by_PBEsol_in_cm⁻¹": 0, "top_of_the_phonon_spectrum_by_PBEsol_in_cm⁻¹": 496, "mean_phonon_frequency_by_PBEsol_in_cm⁻¹": 261, "ratio_of_the_lowest_phonon_gap's_upper_edge_to_its_lower_(1_if_there_is_no_gap)_by_PBEsol": 1.04, "zero-point_energy_by_PBEsol_in_meV_per_atom": 48.4, "vibrational_entropy_at_298_K_by_PBEsol_in_J/(K·mol_of_atoms)": 26.8, "harmonic_heat_capacity_at_298_K_by_PBEsol_in_J/(K·mol_of_atoms)": 21.3}, "notes_on_the_results": {"notes": ["Structure in PBEsol: {\"group\": \"I-42d\", \"cell\": {\"a\": 5.644, \"c\": 10.497}, \"sites\": [[\"Cd\", \"4a\", 0, 0, 0], [\"Si\", \"4b\", 0, 0, 0.5], [\"P\", \"8d\", 0.2927, 0.25, 0.125]]} Neighbours: Cd has 4 P at 2.54 Å [CdP₄ tetrahedron, angles 106 to 118°]. Si has 4 P at 2.25 Å [SiP₄ tetrahedron]. P has 2 Si at 2.25 Å (117° apart) and 2 Cd at 2.54 Å. The shortest Cd–Cd distance is 3.85 Å, Cd–Si 3.85 Å and Si–Si 3.85 Å.", "Stability: no mode is imaginary at the wavevectors that were calculated, and the interpolation finds none between them, though it can miss a weak instability to a uniform strain.", "At Γ the optical modes are at 64 (×2), 86, 107, 150 (×2), 240 (×2), 282 (×2), 293, 293, 303, 319, 374, 441, 443 (×2), 475 (×2) and 476 cm⁻¹. That is without the field of a longitudinal wave, with which the highest is 496 cm⁻¹. No mode elsewhere is higher.", "On the zone's boundary, where a wave doubles the cell, the lowest mode at each point is 55 cm⁻¹ at q = (0, 0, 1), 55 cm⁻¹ at q = (1/2, 1/2, 0) and 60 cm⁻¹ at q = (1/2, 0, 1/2). The softest has 83% of its kinetic energy on Cd and 16% on P, and moves the atoms mostly perpendicular to c. Cd moves furthest. Here q is in the reciprocal axes of the conventional cell.", "Branches, with each element's share of their kinetic energy: 16 from 0 to 306 cm⁻¹ (47% P, 37% Cd, 16% Si); 2 from 319 to 374 cm⁻¹ (95% P); 6 from 435 to 496 cm⁻¹ (56% Si, 44% P). The widest gap between them spans 61 cm⁻¹. The lowest gap runs from 306 to 319 cm⁻¹, and the frequency of its upper edge is 1.04 times that of its lower edge.", "The mean frequency is 261 cm⁻¹. By element it is 101 for Cd, 343 for Si and 299 for P. At 298 K the root-mean-square displacement along one axis, averaged over all directions, is 0.112 Å for Cd, 0.085 Å for Si and 0.091 Å for P.", "The zero-point energy is 48.4 meV per atom, and the vibrational free energy, with it, is 7 meV per atom at 298 K, −105 at 600 K and −310 at 1000 K. At 298 K the entropy is 26.8 and the heat capacity at constant volume 21.3 J/(K·mol of atoms), which is 85% of 3R. These leave out anharmonicity and thermal expansion.", "Along (ζ, 0, 0), ζ = 0: 0 (×3), 64, 64, 86, 107, 150, 153, 240, 242, 282, 286, 293, 293, 303, 319, 374, 441, 443, 446, 475, 476, 496; ζ = 1/4*: 42, 47, 67, 68, 76, 88, 116, 152, 153, 229, 239, 271, 275, 295, 300, 303, 324, 368, 439, 446, 451, 471, 481, 493; ζ = 1/2*: 57, 68, 68, 76, 93, 102, 136, 154, 173, 215, 236, 256, 261, 287, 300, 303, 336, 361, 440, 449, 460, 473, 482, 487; ζ = 3/4*: 58, 64, 72, 73, 81, 84, 143, 149, 203, 207, 241, 245, 267, 277, 296, 299, 347, 355, 456, 462, 469, 474, 475, 481; ζ = 1: 55 (×2), 71 (×2), 73 (×2), 141 (×2), 205 (×2), 247 (×2), 277 (×2), 293 (×2), 351 (×2), 469 (×2), 470 (×2), 476 (×2).", "Along (ζ, ζ, 0), ζ = 0: as above; ζ = 1/8*: 31, 34, 54, 65, 69, 87, 111, 151, 153, 234, 241, 276, 279, 294, 299, 305, 321, 371, 440, 447, 447, 474, 476, 495; ζ = 1/4*: 54, 57, 59, 68, 88, 93, 124, 151, 155, 223, 241, 267, 274, 289, 302, 306, 329, 367, 440, 449, 453, 473, 479, 490; ζ = 3/8*: 55, 60, 66, 70, 78, 86, 137, 152, 177, 214, 249, 262, 275, 284, 298, 301, 342, 364, 446, 452, 459, 475, 479, 480; ζ = 1/2: 55 (×2), 64 (×2), 77 (×2), 146 (×2), 202 (×2), 257 (×2), 282 (×2), 293 (×2), 356 (×2), 453 (×2), 466 (×2), 479 (×2).", "Along (0, 0, ζ), ζ = 0: 0 (×3), 64 (×2), 86, 107, 150 (×2), 240 (×2), 282 (×2), 293, 303, 306, 319, 374, 441, 443 (×2), 475 (×2), 496; ζ = 1/4*: 22 (×2), 40, 65 (×2), 84, 111, 148 (×2), 242 (×2), 282 (×2), 292, 295, 304, 323, 372, 446, 446 (×2), 475 (×2), 495; ζ = 1/2*: 41 (×2), 64, 66 (×2), 80, 131, 145 (×2), 245 (×2), 273, 280 (×2), 292, 300, 330, 368, 454 (×2), 455, 475 (×2), 491; ζ = 3/4*: 52 (×2), 70 (×2), 70, 75, 142 (×2), 166, 241, 247 (×2), 278 (×2), 292, 296, 341, 361, 462 (×2), 466, 473 (×2), 485; ζ = 1: 55 (×2), 71 (×2), 73 (×2), 141 (×2), 205 (×2), 247 (×2), 277 (×2), 293 (×2), 351 (×2), 469 (×2), 470 (×2), 476 (×2)."]}, "run_times": {"this_calculation": ["PBEsol single point, 34 runs: from 2 s (8 atoms, 128 k-points) to 30 s (16 atoms, 64 k-points) on 4 vCPUs, summing to 9.1 min.", "PBEsol relaxation (8 atoms, 75 k-points, 5 steps): 8 s on 4 vCPUs (AMD EPYC).", "PBEsol single point with band energies, 2 runs (8 atoms, 75 k-points): 2 s (bands at 3 k-points) and 14 s (bands at 61 k-points) on 4 vCPUs.", "PBEsol DFPT permittivity and Born charges with their ground state (8 atoms, 147 k-points, 256-point k-mesh for the field's response in a reduced basis): 2.1 min on 4 vCPUs (AMD EPYC).", "phonopy, phonon spectrum and thermal properties from given force constants (8 atoms): 2 s on 4 vCPUs (Intel Xeon).", "phonopy, phonon dispersion from given force constants (8 atoms): 1 s on 4 vCPUs (Intel Xeon).", "Together these used 47 vCPU-minutes."]}}